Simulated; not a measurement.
{"series": "Core levels of the products of the adsorption of AcOH on Si(100)", "what_changes": "how the surface is ended", "about": "These values are gathered from the members' own records, and the series may have further members that aren't given here. A pair of members is compared in the methods that have both. The methods disagree on it if two put it in opposite orders, each by more than any stated margin, and it's otherwise too close to tell if one is within that margin. Signs are counted likewise. A percentage is null where the mean size is within the margin. Agreement between methods doesn't show that they're right.", "quantities": [{"quantity": "O 1s binding energy from the clean face's vacuum level, in eV", "methods_and_checks": ["Plane-wave PAW DFT in VASP 6.6.1, as the difference of total energies with and without a core hole, corrected on a surface for the hole's periodic images. Each functional takes the same structure, which r²SCAN+rVV10 in our DFT code relaxed, mostly from a learned potential's proposal. Each element's binding energies are tied to one measured line, so the functionals' agreement on their size shows little, and it's their changes between members that test them. The runs have a frozen core, and on our test molecules r²SCAN's 2p shifts of Al, Si, P and S were on average 6 to 7% larger than all-electron PySCF's, by up to 0.6 eV, and some metals' were off by as large a share or more. A small shift whose initial- and final-state parts nearly cancel can be off by a larger one. A member with unlike atoms of an element gives the sort that its note names. Unless the quantity names an element, that atom can be of another element from one member to the next, as the one that binds comes first. Outside metals each face has its own zero, its vacuum level, so a change of binding energy between faces includes that of their potentials, and spectra wouldn't show it as it stands. Members can differ in their site and coverage, and their own records have the known errors."], "members": [{"member": "Si(100)-(2×1), with one F on each dimer atom", "note": "1s of O in C2H4O2, bonded to C, and to Si of the surface", "r²SCAN": 538.02, "HSE06": 538.05, "PBEsol": 538.04}, {"member": "Si(100)-(2×1), with one H on each dimer atom", "note": "1s of O in C2H4O2, bonded to C, and to Si of the surface", "r²SCAN": 536.41, "HSE06": 536.35, "PBEsol": 536.48}, {"member": "Si(100)-(2×1), with one NH₂ and one H on each dimer, and every NH₂ on the same side of the row", "note": "1s of O in C2H4O2, bonded to C, and to Si of the surface", "r²SCAN": 535.83, "HSE06": 535.8, "PBEsol": 535.89}, {"member": "Si(100)-(2×1), with one OH and one H on each dimer, and every OH on the same side of the row", "note": "1s of O in C2H4O2, bonded to C, and to Si of the surface", "r²SCAN": 536.19, "HSE06": 536.16, "PBEsol": 536.24}], "agreement": {"margin": 0.1, "all methods": {"on_each_member's_sign": {"agree": 4, "disagree": 0}, "on_each_pair's_order": {"agree": 6, "disagree": 0}}, "HSE06 against r²SCAN": {"on_each_member's_sign": {"agree": 4, "disagree": 0}, "on_each_pair's_order": {"agree": 6, "disagree": 0}, "mean_difference": -0.0225, "mean_absolute_difference_as_percent_of_the_mean_size": 0.0, "mean_absolute_difference_in_changes_between_members_as_percent_of_their_mean_size": 4.0}, "PBEsol against r²SCAN": {"on_each_member's_sign": {"agree": 4, "disagree": 0}, "on_each_pair's_order": {"agree": 6, "disagree": 0}, "mean_difference": 0.05, "mean_absolute_difference_as_percent_of_the_mean_size": 0.0, "mean_absolute_difference_in_changes_between_members_as_percent_of_their_mean_size": 2.4}}}, {"quantity": "shift from free AcOH's O bonded to C, in eV", "methods_and_checks": ["Plane-wave PAW DFT in VASP 6.6.1, as the difference of total energies with and without a core hole, corrected on a surface for the hole's periodic images. Each functional takes the same structure, which r²SCAN+rVV10 in our DFT code relaxed, mostly from a learned potential's proposal. Each element's binding energies are tied to one measured line, so the functionals' agreement on their size shows little, and it's their changes between members that test them. The runs have a frozen core, and on our test molecules r²SCAN's 2p shifts of Al, Si, P and S were on average 6 to 7% larger than all-electron PySCF's, by up to 0.6 eV, and some metals' were off by as large a share or more. A small shift whose initial- and final-state parts nearly cancel can be off by a larger one. A member with unlike atoms of an element gives the sort that its note names. Unless the quantity names an element, that atom can be of another element from one member to the next, as the one that binds comes first. Outside metals each face has its own zero, its vacuum level, so a change of binding energy between faces includes that of their potentials, and spectra wouldn't show it as it stands. Members can differ in their site and coverage, and their own records have the known errors."], "members": [{"member": "Si(100)-(2×1), with one F on each dimer atom", "note": "1s of O in C2H4O2, bonded to C, and to Si of the surface; counted from free AcOH's O bonded to C", "HSE06": -0.15, "PBEsol": -0.22}, {"member": "Si(100)-(2×1), with one H on each dimer atom", "note": "1s of O in C2H4O2, bonded to C, and to Si of the surface; counted from free AcOH's O bonded to C", "HSE06": -1.85}, {"member": "Si(100)-(2×1), with one NH₂ and one H on each dimer, and every NH₂ on the same side of the row", "note": "1s of O in C2H4O2, bonded to C, and to Si of the surface; counted from free AcOH's O bonded to C", "HSE06": -2.4, "PBEsol": -2.37}, {"member": "Si(100)-(2×1), with one OH and one H on each dimer, and every OH on the same side of the row", "note": "1s of O in C2H4O2, bonded to C, and to Si of the surface; counted from free AcOH's O bonded to C", "HSE06": -2.04, "PBEsol": -2.02}]}, {"quantity": "C 1s binding energy from the clean face's vacuum level, in eV", "methods_and_checks": ["Plane-wave PAW DFT in VASP 6.6.1, as the difference of total energies with and without a core hole, corrected on a surface for the hole's periodic images. Each functional takes the same structure, which r²SCAN+rVV10 in our DFT code relaxed, mostly from a learned potential's proposal. Each element's binding energies are tied to one measured line, so the functionals' agreement on their size shows little, and it's their changes between members that test them. The runs have a frozen core, and on our test molecules r²SCAN's 2p shifts of Al, Si, P and S were on average 6 to 7% larger than all-electron PySCF's, by up to 0.6 eV, and some metals' were off by as large a share or more. A small shift whose initial- and final-state parts nearly cancel can be off by a larger one. A member with unlike atoms of an element gives the sort that its note names. Unless the quantity names an element, that atom can be of another element from one member to the next, as the one that binds comes first. Outside metals each face has its own zero, its vacuum level, so a change of binding energy between faces includes that of their potentials, and spectra wouldn't show it as it stands. Members can differ in their site and coverage, and their own records have the known errors."], "members": [{"member": "Si(100)-(2×1), with one F on each dimer atom", "note": "1s of C in C2H4O2, bonded to 2 O and C, and to Si of the surface", "r²SCAN": 293.43, "HSE06": 293.6, "PBEsol": 293.42}, {"member": "Si(100)-(2×1), with one H on each dimer atom", "note": "1s of C in C2H4O2, bonded to 2 O and C, and to Si of the surface", "r²SCAN": 291.98, "HSE06": 292.06, "PBEsol": 292.0}, {"member": "Si(100)-(2×1), with one NH₂ and one H on each dimer, and every NH₂ on the same side of the row", "note": "1s of C in C2H4O2, bonded to 2 O and C, and to Si of the surface", "r²SCAN": 291.35, "HSE06": 291.46, "PBEsol": 291.37}, {"member": "Si(100)-(2×1), with one OH and one H on each dimer, and every OH on the same side of the row", "note": "1s of C in C2H4O2, bonded to 2 O and C, and to Si of the surface", "r²SCAN": 291.72, "HSE06": 291.84, "PBEsol": 291.74}], "agreement": {"margin": 0.1, "all methods": {"on_each_member's_sign": {"agree": 4, "disagree": 0}, "on_each_pair's_order": {"agree": 6, "disagree": 0}}, "HSE06 against r²SCAN": {"on_each_member's_sign": {"agree": 4, "disagree": 0}, "on_each_pair's_order": {"agree": 6, "disagree": 0}, "mean_difference": 0.12, "mean_absolute_difference_as_percent_of_the_mean_size": 0.0, "mean_absolute_difference_in_changes_between_members_as_percent_of_their_mean_size": 4.3}, "PBEsol against r²SCAN": {"on_each_member's_sign": {"agree": 4, "disagree": 0}, "on_each_pair's_order": {"agree": 6, "disagree": 0}, "mean_difference": 0.0125, "mean_absolute_difference_as_percent_of_the_mean_size": 0.0, "mean_absolute_difference_in_changes_between_members_as_percent_of_their_mean_size": 1.4}}}, {"quantity": "shift from free AcOH's C bonded to 2 O and C, in eV", "methods_and_checks": ["Plane-wave PAW DFT in VASP 6.6.1, as the difference of total energies with and without a core hole, corrected on a surface for the hole's periodic images. Each functional takes the same structure, which r²SCAN+rVV10 in our DFT code relaxed, mostly from a learned potential's proposal. Each element's binding energies are tied to one measured line, so the functionals' agreement on their size shows little, and it's their changes between members that test them. The runs have a frozen core, and on our test molecules r²SCAN's 2p shifts of Al, Si, P and S were on average 6 to 7% larger than all-electron PySCF's, by up to 0.6 eV, and some metals' were off by as large a share or more. A small shift whose initial- and final-state parts nearly cancel can be off by a larger one. A member with unlike atoms of an element gives the sort that its note names. Unless the quantity names an element, that atom can be of another element from one member to the next, as the one that binds comes first. Outside metals each face has its own zero, its vacuum level, so a change of binding energy between faces includes that of their potentials, and spectra wouldn't show it as it stands. Members can differ in their site and coverage, and their own records have the known errors."], "members": [{"member": "Si(100)-(2×1), with one F on each dimer atom", "note": "1s of C in C2H4O2, bonded to 2 O and C, and to Si of the surface; counted from free AcOH's C bonded to 2 O and C", "r²SCAN": -1.83, "HSE06": -1.88, "PBEsol": -1.75}, {"member": "Si(100)-(2×1), with one H on each dimer atom", "note": "1s of C in C2H4O2, bonded to 2 O and C, and to Si of the surface; counted from free AcOH's C bonded to 2 O and C", "r²SCAN": -3.28, "HSE06": -3.42, "PBEsol": -3.16}, {"member": "Si(100)-(2×1), with one NH₂ and one H on each dimer, and every NH₂ on the same side of the row", "note": "1s of C in C2H4O2, bonded to 2 O and C, and to Si of the surface; counted from free AcOH's C bonded to 2 O and C", "r²SCAN": -3.91, "HSE06": -4.02, "PBEsol": -3.8}, {"member": "Si(100)-(2×1), with one OH and one H on each dimer, and every OH on the same side of the row", "note": "1s of C in C2H4O2, bonded to 2 O and C, and to Si of the surface; counted from free AcOH's C bonded to 2 O and C", "r²SCAN": -3.54, "HSE06": -3.64, "PBEsol": -3.43}], "agreement": {"margin": 0.1, "all methods": {"on_each_member's_sign": {"agree": 4, "disagree": 0}, "on_each_pair's_order": {"agree": 6, "disagree": 0}}, "HSE06 against r²SCAN": {"on_each_member's_sign": {"agree": 4, "disagree": 0}, "on_each_pair's_order": {"agree": 6, "disagree": 0}, "mean_difference": -0.1, "mean_absolute_difference_as_percent_of_the_mean_size": 3.2, "mean_absolute_difference_in_changes_between_members_as_percent_of_their_mean_size": 4.3}, "PBEsol against r²SCAN": {"on_each_member's_sign": {"agree": 4, "disagree": 0}, "on_each_pair's_order": {"agree": 6, "disagree": 0}, "mean_difference": 0.105, "mean_absolute_difference_as_percent_of_the_mean_size": 3.3, "mean_absolute_difference_in_changes_between_members_as_percent_of_their_mean_size": 1.8}}}, {"quantity": "shift from free AcOH's O bonded to H and C, in eV", "methods_and_checks": ["Plane-wave PAW DFT in VASP 6.6.1, as the difference of total energies with and without a core hole, corrected on a surface for the hole's periodic images. Each functional takes the same structure, which r²SCAN+rVV10 in our DFT code relaxed, mostly from a learned potential's proposal. Each element's binding energies are tied to one measured line, so the functionals' agreement on their size shows little, and it's their changes between members that test them. The runs have a frozen core, and on our test molecules r²SCAN's 2p shifts of Al, Si, P and S were on average 6 to 7% larger than all-electron PySCF's, by up to 0.6 eV, and some metals' were off by as large a share or more. A small shift whose initial- and final-state parts nearly cancel can be off by a larger one. A member with unlike atoms of an element gives the sort that its note names. Unless the quantity names an element, that atom can be of another element from one member to the next, as the one that binds comes first. Outside metals each face has its own zero, its vacuum level, so a change of binding energy between faces includes that of their potentials, and spectra wouldn't show it as it stands. Members can differ in their site and coverage, and their own records have the known errors."], "members": [{"member": "Si(100)-(2×1), with one F on each dimer atom", "note": "1s of O in C2H4O2, bonded to H and C; counted from free AcOH's O bonded to H and C", "r²SCAN": -0.98, "HSE06": -0.96, "PBEsol": -1.01}, {"member": "Si(100)-(2×1), with one H on each dimer atom", "note": "1s of O in C2H4O2, bonded to H and C; counted from free AcOH's O bonded to H and C", "r²SCAN": -2.53, "HSE06": -2.58, "PBEsol": -2.52}, {"member": "Si(100)-(2×1), with one NH₂ and one H on each dimer, and every NH₂ on the same side of the row", "note": "1s of O in C2H4O2, bonded to H and C; counted from free AcOH's O bonded to H and C", "r²SCAN": -3.26, "HSE06": -3.29, "PBEsol": -3.27}, {"member": "Si(100)-(2×1), with one OH and one H on each dimer, and every OH on the same side of the row", "note": "1s of O in C2H4O2, bonded to H and C; counted from free AcOH's O bonded to H and C", "r²SCAN": -2.74, "HSE06": -2.76, "PBEsol": -2.75}], "agreement": {"margin": 0.1, "all methods": {"on_each_member's_sign": {"agree": 4, "disagree": 0}, "on_each_pair's_order": {"agree": 6, "disagree": 0}}, "HSE06 against r²SCAN": {"on_each_member's_sign": {"agree": 4, "disagree": 0}, "on_each_pair's_order": {"agree": 6, "disagree": 0}, "mean_difference": -0.02, "mean_absolute_difference_as_percent_of_the_mean_size": 1.3, "mean_absolute_difference_in_changes_between_members_as_percent_of_their_mean_size": 3.1}, "PBEsol against r²SCAN": {"on_each_member's_sign": {"agree": 4, "disagree": 0}, "on_each_pair's_order": {"agree": 6, "disagree": 0}, "mean_difference": -0.01, "mean_absolute_difference_as_percent_of_the_mean_size": 0.6, "mean_absolute_difference_in_changes_between_members_as_percent_of_their_mean_size": 1.7}}}, {"quantity": "shift from free AcOH's C bonded to 3 H and C, in eV", "methods_and_checks": ["Plane-wave PAW DFT in VASP 6.6.1, as the difference of total energies with and without a core hole, corrected on a surface for the hole's periodic images. Each functional takes the same structure, which r²SCAN+rVV10 in our DFT code relaxed, mostly from a learned potential's proposal. Each element's binding energies are tied to one measured line, so the functionals' agreement on their size shows little, and it's their changes between members that test them. The runs have a frozen core, and on our test molecules r²SCAN's 2p shifts of Al, Si, P and S were on average 6 to 7% larger than all-electron PySCF's, by up to 0.6 eV, and some metals' were off by as large a share or more. A small shift whose initial- and final-state parts nearly cancel can be off by a larger one. A member with unlike atoms of an element gives the sort that its note names. Unless the quantity names an element, that atom can be of another element from one member to the next, as the one that binds comes first. Outside metals each face has its own zero, its vacuum level, so a change of binding energy between faces includes that of their potentials, and spectra wouldn't show it as it stands. Members can differ in their site and coverage, and their own records have the known errors."], "members": [{"member": "Si(100)-(2×1), with one F on each dimer atom", "note": "1s of C in C2H4O2, bonded to 3 H and C; counted from free AcOH's C bonded to 3 H and C", "r²SCAN": -0.56, "HSE06": -0.55, "PBEsol": -0.58}, {"member": "Si(100)-(2×1), with one H on each dimer atom", "note": "1s of C in C2H4O2, bonded to 3 H and C; counted from free AcOH's C bonded to 3 H and C", "r²SCAN": -1.88, "HSE06": -1.92, "PBEsol": -1.87}, {"member": "Si(100)-(2×1), with one NH₂ and one H on each dimer, and every NH₂ on the same side of the row", "note": "1s of C in C2H4O2, bonded to 3 H and C; counted from free AcOH's C bonded to 3 H and C", "r²SCAN": -2.27, "HSE06": -2.28, "PBEsol": -2.27}, {"member": "Si(100)-(2×1), with one OH and one H on each dimer, and every OH on the same side of the row", "note": "1s of C in C2H4O2, bonded to 3 H and C; counted from free AcOH's C bonded to 3 H and C", "r²SCAN": -1.99, "PBEsol": -1.99}]}, {"quantity": "shift from the substrate's own line, of a surface atom that the species has changed, in eV", "methods_and_checks": ["Plane-wave PAW DFT in VASP 6.6.1, as the difference of total energies with and without a core hole, corrected on a surface for the hole's periodic images. Each functional takes the same structure, which r²SCAN+rVV10 in our DFT code relaxed, mostly from a learned potential's proposal. Each element's binding energies are tied to one measured line, so the functionals' agreement on their size shows little, and it's their changes between members that test them. The runs have a frozen core, and on our test molecules r²SCAN's 2p shifts of Al, Si, P and S were on average 6 to 7% larger than all-electron PySCF's, by up to 0.6 eV, and some metals' were off by as large a share or more. A small shift whose initial- and final-state parts nearly cancel can be off by a larger one. A member with unlike atoms of an element gives the sort that its note names. Unless the quantity names an element, that atom can be of another element from one member to the next, as the one that binds comes first. Outside metals each face has its own zero, its vacuum level, so a change of binding energy between faces includes that of their potentials, and spectra wouldn't show it as it stands. Members can differ in their site and coverage, and their own records have the known errors."], "members": [{"member": "Si(100)-(2×1), with one F on each dimer atom", "note": "2p3/2 of surface Si bonded to F and 2 Si, and to O of the species", "r²SCAN": 1.85, "HSE06": 1.82, "PBEsol": 1.65}, {"member": "Si(100)-(2×1), with one H on each dimer atom", "note": "2p3/2 of surface Si bonded to H and 2 Si, and to O of the species", "r²SCAN": 1.15, "HSE06": 1.13, "PBEsol": 1.01}, {"member": "Si(100)-(2×1), with one NH₂ and one H on each dimer, and every NH₂ on the same side of the row", "note": "2p3/2 of surface Si bonded to N and 2 Si, and to O of the species", "r²SCAN": 1.41, "HSE06": 1.39, "PBEsol": 1.25}, {"member": "Si(100)-(2×1), with one OH and one H on each dimer, and every OH on the same side of the row", "note": "2p3/2 of surface Si bonded to O and 2 Si, and to O of the species", "r²SCAN": 1.69, "HSE06": 1.67, "PBEsol": 1.5}], "agreement": {"margin": 0.1, "all methods": {"on_each_member's_sign": {"agree": 4, "disagree": 0}, "on_each_pair's_order": {"agree": 6, "disagree": 0}}, "HSE06 against r²SCAN": {"on_each_member's_sign": {"agree": 4, "disagree": 0}, "on_each_pair's_order": {"agree": 6, "disagree": 0}, "mean_difference": -0.0225, "mean_absolute_difference_as_percent_of_the_mean_size": 1.5, "mean_absolute_difference_in_changes_between_members_as_percent_of_their_mean_size": 1.3}, "PBEsol against r²SCAN": {"on_each_member's_sign": {"agree": 4, "disagree": 0}, "on_each_pair's_order": {"agree": 6, "disagree": 0}, "mean_difference": -0.172, "mean_absolute_difference_as_percent_of_the_mean_size": 11.3, "mean_absolute_difference_in_changes_between_members_as_percent_of_their_mean_size": 8.8}}}]}